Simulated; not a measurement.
{"title": "HBr splitting its H–Br bond, from starts over GeBr and O, on bare rutile GeO₂(110) (after 1 HBr)", "sort": "a cation's further halogenation", "process": "chemical etching, by neutral molecules or atoms in a vacuum, with no ions, light or solvent", "equation": "*GeBr + HBr(g) → *GeBr–Br + H (on 1 O)", "notation": "A star marks an atom that is bound to the rest of the solid, a dot a dangling bond, and (g) one molecule or atom in the gas. A cation is written with every halogen that touches it, shared ones included, and without its other anions, so that isn't its valence.", "surface": "bare rutile GeO₂(110). The surface had already been through *Ge + *O + HBr(g) → *Ge–Br + *O–H. Each earlier step gave the lowest such product that a search found, whatever its barrier.", "molecules": ["HBr, hydrogen bromide"], "series": [{"series": "A molecule parts over two of the surface's atoms (the etchant: HBr; the proton's relay: none; the earlier steps: 1 × HBr on one cation; the atoms to which its halves are drawn: a cation and O)", "what_changes": "the surface and its site", "here": "bare rutile GeO₂(110); Ge and O"}, {"series": "A molecule parts over two of the surface's atoms (the etchant: HBr; the proton's relay: none; the surface: bare rutile GeO₂(110); the atoms to which its halves are drawn: Ge and O; the earlier steps' gas: HBr)", "what_changes": "the number of earlier steps on that atom", "here": "1"}, {"series": "A molecule parts over two of the surface's atoms (the etchant: HX; the proton's relay: none; the surface: bare rutile GeO₂(110); the earlier steps: 1 × HX on one Ge; the atoms to which its halves are drawn: Ge and O)", "what_changes": "the halogen X", "here": "Br"}], "method": {"slab": "The slab was cut from the bulk crystal, with 4 trilayers, of which the lowest 2 are held. Its back is bare and relaxed. For this record DFT relaxed all but the 72 held atoms of the slab's 146 (Ge₄₈HO₉₆Br), in a periodic cell of 10.62 by 10.62 Å at 72° (1.07 nm²) that is 27.5 Å high. The cell's sides and the held atoms' places were set beforehand, with our DFT code, another plane-wave PAW code.", "dft": "Plane-wave PAW DFT in VASP 6.6.1, with a cutoff of 500 eV, the Γ point alone, Gaussian smearing of 0.01 eV and a dipole correction. Each gas is one molecule in a box, at the same cutoff. The PAW datasets are VASP's Br_GW, Ge_d, H_GW and O_GW_new, whose projectors are applied in real space on slabs. Structures were converged on r²SCAN+rVV10's own forces, to 0.03 eV/Å unless a doubt says otherwise, by our optimiser, in which a learned potential only chooses the next point. Each energy is then a single point from a fresh start, with its total moment held at a whole number. Where a closed shell on a slab had orbitals that polarise easily, or a narrow gap, a start with opposed moments was tried too, and a triplet if that won, if the gap was narrow or, in r²SCAN+rVV10, if one atom had filled and empty levels close together. A molecule with a small gap was tried at other total moments. Other methods began from r²SCAN+rVV10's moments, and on a slab kept an open shell's total. The lowest state is given, and that search can miss a lower one. The values in HSE06-D3(BJ), rev-vdW-DF2 and RPBE are such single points on r²SCAN+rVV10's structures, and not those methods' own minima or saddles. RPBE has no dispersion term, so can put a state that dispersion binds, as it does a large adsorbed molecule, far too high. Short launches in RPBE start each run, seed its spins, and print the charges of r²SCAN+rVV10's orbitals, which they then hold still. Their energies and forces, of which VASP can warn, aren't used. HSE06's exact exchange is on VASP's coarser grid (PRECFOCK = Fast), which by an estimate puts about 1% of such cases off by 0.02 to 0.05 eV, or over 10% of a small value.", "search": "Paths were searched with the potential PET-MAD (PET-MAD-S 1.6, learned from r²SCAN without spin), with D3(BJ) added. From 6 choices of reacting atoms it relaxed 240 poses with the bonds half made, tried to climb from 48 of them to saddles, and drove the bonds from 78 other starts, and found 0 paths. The choices were of these sorts: over two atoms that aren't bonded; over two bonded atoms. A path, or another reaction altogether, may exist. Beside those counts, a second search from 40 new starts, with another learned potential, offered DFT no further path.", "zero_point_terms": "They are harmonic, from the vibrations of 12 atoms at and around the reacting bonds, with all the others held. DFT's are from central differences of 0.03 Å, which soften the turning of an X–H, so that a free H₂'s or HF's reads up to about 200i cm⁻¹. "}, "known_errors": ["This sort of step hasn't been checked against measurements. Where 17 saddles from the same search were set against experiments, mostly for small molecules on silicon and metals, r²SCAN+rVV10's energy from the gas was off by 0.38 eV on average (70% of their mean size), and too low in 16. These checks, and any counts of repeated searches, are from calculations in our DFT code, another code. The quickest 26 of 28 steps that were searched afresh in both codes had the same sort of outcome, though in one a search found only a part of the path. Their r²SCAN+rVV10 barriers and other energies differed by a mean 0.018 eV (under 2%), and by at most 0.05 eV but for two reaction energies (0.13 and 0.28 eV), whose searches probably found different products. The other 2 weren't compared.", "In a random 44 steps with a whole barrier, a harder search from another seed moved that by a mean 0.04 eV (3%), and lowered no highest saddle by over 0.05 eV, but in two it found only a barrier 0.3 or 0.5 eV (5 or 48%) higher. Of eight with a partial or stray path, it lowered one by 1.05 eV (75% of those barriers' mean). Of 11 with no barrier, it gave a saddle in one. ", "Energies are electronic ones, extrapolated to no smearing, with no zero-point, thermal or entropy terms and no spin–orbit coupling. They hold for this slab and coverage, and the slab's size wasn't varied for this case.", "A surface that earlier steps prepared may not be in its lowest form. "], "doubts": ["Binding on this face changes with the number of layers. On the bare slab, split water is bound about 0.1 eV (7%) more weakly than with five or six.", "Some of these results are doubtful; see the notes after them."], "reacting_bonds": {"mechanism_searched": "The molecule's Br goes to Ge. Its H is drawn towards O, but may end elsewhere.", "where_the_product's_search_began": "over two atoms that aren't bonded", "bonds_to_form": ["Ge115–Br147"], "bonds_to_break": ["Br147–H148"], "pairs_that_the_search_drew_together": ["O142–H148"]}, "outcome": "No path for this step was found, so the barrier is unknown. The search ended thus: “The search with the potential found no path.” The product is the lowest that a separate search with the potential found, relaxed by DFT.", "values": [{"quantity": "barrier", "definition": "No path was found.", "eV": null}, {"quantity": "reaction energy, with further reactions", "definition": "The energy of the surface after the step less that of the reactants apart. It's negative where the step releases energy. It isn't that of the equation as written, since other bonds have changed too (in the surface after the step, Ge115–Br145 parted).", "eV": {"r²SCAN+rVV10": -1.51, "HSE06-D3(BJ)": -1.55, "rev-vdW-DF2": -1.31, "RPBE": -0.5}, "agreement": "The slab's 3 methods with dispersion agree on the sign, and span 0.24 eV, or 16% of r²SCAN+rVV10's value. RPBE, without dispersion, has the same sign as r²SCAN+rVV10.", "zero_point_term_to_add_eV": {"r²SCAN+rVV10": 0.17}}], "states": {"about": "All of these are r²SCAN+rVV10's, unless a key names another method. An atom's number is its place in the cell, and a bonded neighbour is any atom within about 1.3 times the sum of the covalent radii, which at a saddle can be a mere contact. Energies count from the surface before the step, with any arriving gas far away. Stiff vibrations are the harmonic ones above 1300 cm⁻¹, of the atoms around the reacting bonds alone. A slab's gap and edges are those of the whole thin slab at its k-points, surface states and underside included, so they aren't the material's own. Where a molecule has no bound empty level, its LUMO is a state of its box. The dipole is the whole cell's, and is positive where its positive end is on top. Bader's charges are from VASP's smooth valence density, in basins that critic2 found, and in tests lay up to 0.23 e from those of our DFT code (about 6% of Si's, and 10% of H's). ", "in_order": [{"state": "the surface before the step", "is": "a minimum", "bonded_neighbours_Å": {"Ge115": "O127 1.89, O132 1.89, O133 1.91, O138 1.91, O103 2.01, Br145 2.40", "O142": "Ge123 1.79, Ge124 1.79"}, "bader_charges_e": {"Ge115": 2.36, "O142": -1.21}, "gap_eV": {"r²SCAN+rVV10": 2.15, "HSE06-D3(BJ)": 3.07}, "band_edges_from_the_vacuum_eV": {"r²SCAN+rVV10": {"highest_filled": -7.97, "lowest_empty": -5.82}, "HSE06-D3(BJ)": {"highest_filled": -8.55, "lowest_empty": -5.48}}, "dipole_e_Å": 0.08}, {"state": "the arriving gas", "is": "a molecule of HBr", "lengths_Å": {"Br147–H148": 1.42}, "stiff_vibrations_per_cm": [2650], "bonded_neighbours_Å": {"Br147": "H148 1.42", "H148": "Br147 1.42"}, "bader_charges_e": {"Br147": -0.13, "H148": 0.13}, "homo_lumo_gap_eV": {"r²SCAN+rVV10": 6.77, "HSE06-D3(BJ)": 7.31}}, {"state": "the surface after the step", "is": "a minimum", "energy_eV": -1.51, "lengths_Å": {"Ge115–Br147": 2.47, "Br147–H148": 2.48, "O142–H148": 0.98}, "stiff_vibrations_per_cm": [3498], "bonded_neighbours_Å": {"Ge115": "O127 1.87, O133 1.87, O132 1.90, O138 1.90, O103 1.93, Br147 2.47", "O142": "H148 0.98, Ge123 1.92, Ge124 1.93", "Br147": "Ge115 2.47", "H148": "O142 0.98"}, "bader_charges_e": {"Ge115": 2.4, "O142": -1.28, "Br147": -0.52, "H148": 0.67, "sum over the atoms from the gas": 0.15}, "gap_eV": {"r²SCAN+rVV10": 1.36, "HSE06-D3(BJ)": 2.25}, "band_edges_from_the_vacuum_eV": {"r²SCAN+rVV10": {"highest_filled": -7.03, "lowest_empty": -5.67}, "HSE06-D3(BJ)": {"highest_filled": -7.57, "lowest_empty": -5.32}}, "dipole_e_Å": 0.16, "other_bonds_since_the_reactants": "Ge116–Br145 formed, and Ge115–Br145 parted"}]}, "structures": {"about": "Positions in Å of the reacting groups and the atoms that hold them, with the vacuum along +z. The minima and saddles are r²SCAN+rVV10's. The slab is periodic in its plane, so two bonded atoms may be printed a cell apart.", "the surface before the step": "O103 8.79 2.52 14.76; Ge115 8.79 2.52 16.76; Ge123 5.82 4.18 16.86; Ge124 8.15 5.86 16.86; O127 9.32 4.33 16.70; O132 6.91 2.59 16.71; O133 10.70 2.41 16.66; O138 8.30 0.68 16.66; O142 6.99 5.02 17.93; Br145 8.88 2.41 19.16", "the surface after the step": "O103 8.78 2.51 14.75; Ge115 8.78 2.51 16.68; Ge123 5.76 4.15 16.74; Ge124 8.21 5.89 16.74; O127 9.25 4.32 16.68; O132 6.89 2.61 16.63; O133 10.65 2.38 16.68; O138 8.28 0.68 16.63; O142 6.96 5.04 17.95; Br145 11.36 4.38 19.17; Br147 8.54 2.34 19.14; H148 7.37 4.46 18.62"}, "notes_on_the_results": {"doubts": ["By the surface after the step, Ge115–Br145 parted too. The search didn't ask for that, and the energies include it."]}, "run_times": ["search for the lowest product with the learned potential PET-MAD and D3(BJ), 2 runs (146 to 148 atoms): 521 to 649 s each on 16 vCPUs (AMD EPYC).", "r²SCAN+rVV10 relaxation in VASP, with the learned potential PET-MAD choosing the steps, 4 runs (144 to 148 atoms): 805 to 1,069 s each on 32 vCPUs (AMD EPYC).", "r²SCAN+rVV10 single point in VASP, after a rough start in RPBE, 4 runs (144 to 148 atoms): 568 to 781 s each on 32 vCPUs (AMD EPYC).", "r²SCAN+rVV10 relaxation of a molecule in VASP, with the learned potential PET-MAD choosing the steps (2 atoms): 61 s on 8 vCPUs (AMD EPYC).", "r²SCAN+rVV10 single point of a molecule in VASP, after a rough start in RPBE (2 atoms): 95 s on 8 vCPUs (AMD EPYC).", "relaxations with the learned potential PET-MAD and D3(BJ) (146 atoms): 221 s on 8 vCPUs (Intel Xeon).", "search for the step's paths with the learned potential PET-MAD and D3(BJ), 2 runs (148 atoms): 6,474 to 10,514 s each on 16 vCPUs (AMD EPYC).", "starts for a second search with the learned potential PET-MAD and D3(BJ), 2 runs (148 atoms): 427 to 548 s each on 8 vCPUs (AMD EPYC, Intel Xeon).", "searches for saddles and their ends with a learned potential, and not DFT, 2 runs (148 atoms): 61 to 149 s each on one shared H100.", "rev-vdW-DF2 single point of a molecule in VASP, after a rough start in RPBE (2 atoms): 32 s on 8 vCPUs (AMD EPYC).", "RPBE single point of a molecule in VASP, after a rough start in RPBE (2 atoms): 15 s on 8 vCPUs (AMD EPYC).", "HSE06-D3(BJ) single point of a molecule in VASP, after a rough start in RPBE (2 atoms): 23 s on 8 vCPUs (AMD EPYC).", "rev-vdW-DF2 single point in VASP, after a rough start in RPBE, 2 runs (146 to 148 atoms): 743 to 748 s each on 16 vCPUs (AMD EPYC).", "RPBE single point in VASP, after a rough start in RPBE, 2 runs (146 to 148 atoms): 585 to 786 s each on 16 vCPUs (AMD EPYC).", "HSE06-D3(BJ) single point in VASP, after a rough start in RPBE, 2 runs (146 to 148 atoms): 1,144 to 1,368 s each on 32 vCPUs (AMD EPYC).", "r²SCAN+rVV10 force constants by finite differences in VASP, 2 runs (146 to 148 atoms): 9,140 to 19,246 s each on 32 vCPUs (AMD EPYC, Intel Xeon).", "r²SCAN+rVV10 force constants by finite differences in VASP (2 atoms): 238 s on 8 vCPUs (AMD EPYC)."]}